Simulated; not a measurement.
{"formula": "MnGa4", "space_group": "Im-3m", "property": "relaxed structure and ground state", "method": {"name": "PBE0", "program": "dft", "in_general": "The crystal is relaxed with density functional theory in a plane-wave PAW code, using PBE0, a hybrid functional with a quarter of exact exchange, with spin. DFT starts from a learned potential's guess (PET-MAD or PET-OMat) where that lies near the starting structure, and from the starting structure too where the guess goes far. A few collinear magnetic orders are tried wherever a moment survives, and the relaxation keeps the starting symmetry unless such an order lowers it. All this is at 0 K, for perfectly ordered crystals, without zero-point energy, spin–orbit coupling, a Hubbard U or long-range dispersion forces. Here r²SCAN relaxes each crystal first and searches its magnetic orders. PBE0 then relaxes it again on a coarser k-mesh, and its energy is corrected to the usual mesh by the change that r²SCAN shows between the two. In HSE06, where we tested it, that leaves an error of about 2 meV per atom in an insulator, and up to 20 in a metal. Where both functionals give a crystal no moments and a gap of over 0.15 eV, and r²SCAN shows that the coarser mesh displaces its structure, that is corrected in the same way.", "caveats": ["In a magnetic alloy or element, PBE0 has several states of the d orbitals, and one of lower symmetry may lie below this one. In our tests in HSE06 one did in four of eight such metals, by 0.04 to 0.21 eV per atom. Opposed spins can themselves lower the symmetry and reach such a state, so the difference between the two orders may be off by as much."]}, "notes": ["In a magnetic alloy or element, PBE0 has several states of the d orbitals, and one of lower symmetry may lie below this one. In our tests in HSE06 one did in four of eight such metals, by 0.04 to 0.21 eV per atom. Opposed spins can themselves lower the symmetry and reach such a state, so the difference between the two orders may be off by as much.", "PBE0 began from r²SCAN's result, and ran on a coarser k-mesh. Its energy is corrected to the usual mesh by the change that r²SCAN shows between the two, which in a metal leaves it uncertain by 5 to 20 meV per atom."], "structure": {"cell": {"a": 5.641}, "sites": [["Mn", "2a", 0, 0, 0], ["Ga", "8c", 0.25, 0.25, 0.25]], "relaxed_in": "PBE0", "starting_structure": "a calculated one from the Materials Project", "before_relaxation": {"space_group": "Im-3m", "cell": {"a": 5.544}, "sites": [["Mn", "2a", 0, 0, 0], ["Ga", "8c", 0.25, 0.25, 0.25]]}}, "values": {"volume_Å3_per_atom": 17.95, "density_g_per_cm3": 6.18, "formation_energy_eV_per_atom": 0.001, "band_gap_eV": 0.0, "magnetic_order": "ferrimagnetic", "net_spin_moment_μB_per_formula_unit": 0.08, "largest_atomic_spin_moment_μB": 2.81}, "notes_on_the_results": {"notes": ["Relaxed MnGa₄: space group Im-3m, 5 atoms in the primitive cell, 17.95 Å³ per atom, 6.18 g/cm³", "Neighbours: Mn has 8 Ga at 2.44 Å [cube]. Ga has 2 Mn at 2.44 Å (180° apart) and 6 Ga at 2.82 Å.", "Formation energy: 0.001 eV per atom, from antiferromagnetic δ-Mn (space group Im-3m, not its usual form) and α-Ga (space group Cmce).", "Magnetism: ferrimagnetic, with a net moment of 0.08 μB per formula unit (μ₀M = 0.011 T). Spins are opposed in all of the Mn–Mn pairs at 4.88 Å and in none at 5.64 Å. The moments within atomic spheres, whose radii are about 0.4 of each atom's shortest bond and so grow with it, are Mn ±2.81 μB. r²SCAN searched the magnetic orders from eight collinear starts, and its best with opposed spins was then relaxed in PBE0, as were parallel spins. In PBE0 it lies 415 meV per Mn below them, give or take 100 on these k-meshes. In r²SCAN itself, the best order with opposed spins lies 148 meV per Mn below parallel spins.", "r²SCAN had relaxed the crystal to 17.27 Å³ per atom.", "Band gap (PBE0): none, so it is a metal."]}, "run_times": {"this_calculation": ["r²SCAN single point, 18 runs: from 4 s (5 atoms, 8×8×8 k-mesh, light settings) to 21 s (10 atoms, 256 k-points, spin-polarised, light settings) on 4 vCPUs, summing to 3.2 min.", "r²SCAN relaxation, 2 runs (5 atoms, 8×8×8 k-mesh, spin-polarised, 4 steps): 10 to 11 s each on 4 vCPUs (AMD EPYC).", "r²SCAN relaxation, 2 runs (10 atoms, spin-polarised): 8 s (256 k-points, 5 steps) and 13 s (240 k-points, 6 steps) on 16 vCPUs (AMD EPYC).", "PBE0 single point, 6 runs (spin-polarised): from 62 s (5 atoms, 6×6×6 k-mesh) to 7.4 min (10 atoms, 108 k-points) on 16 vCPUs (Intel Xeon), summing to 19 min.", "PBE0 relaxation, 2 runs (spin-polarised, 4 steps): 2.1 min (5 atoms, 6×6×6 k-mesh) and 13 min (10 atoms, 108 k-points) on 16 vCPUs.", "Together these used 9.3 vCPU-hours."]}}